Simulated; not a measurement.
{"formula": "YAuTe2", "space_group": "Cm", "property": "Mössbauer parameters", "of": {"nucleus": "197Au"}, "method": {"name": "r²SCAN+rVV10", "program": "dft", "known_error": "Those of linear gold(I) were 11 to 38% too small, and those of square-planar gold(III) up to 1.9 mm/s off, most of all where the measured one is near zero."}, "notes": ["Spin–orbit coupling is left out, which can move the gradients at and beside Au and Te. In our tests it moved some heavy elements' by next to nothing, and Bi's in Bi₂Se₃ by over half.", "The remaining notes are on the crystal's structure and ground state.", "The ground state's two gaps alone don't show whether spin–orbit coupling has inverted the bands.", "Without spin–orbit coupling, a narrow gap in r²SCAN+rVV10 of a compound of Sb, Te, Hg or Tl can be too wide as well as too narrow.", "With spin–orbit coupling a gap in r²SCAN+rVV10 is usually too narrow, unless the bands are inverted, so it needn't be nearer the real one than the gap without."], "structure": {"cell": {"a": 15.996, "b": 4.268, "c": 7.749, "beta": 115.49}, "sites": [["Y", "2a", 0, 0, 0], ["Y", "2a", 0.2608, 0, 0.3133], ["Au", "2a", 0.3444, 0, 0.7452], ["Au", "2a", 0.6097, 0, 0.3133], ["Te", "2a", 0.1514, 0, 0.5552], ["Te", "2a", 0.4039, 0, 0.1285], ["Te", "2a", 0.6488, 0, -0.0013], ["Te", "2a", 0.9035, 0, 0.5716]], "relaxed_in": "r²SCAN+rVV10", "starting_structure": "a calculated one from the Alexandria database"}, "values": {"sites": {"Au1": {"isomer_shift_mm_per_s": null, "quadrupole_splitting_mm_per_s": -1.17, "Vzz_1e21_V_per_m2": -10.9, "asymmetry": 0.3, "Vzz_axis": "at 32° to its shortest bond (to Te)"}, "Au2": {"isomer_shift_mm_per_s": null, "quadrupole_splitting_mm_per_s": 2.36, "Vzz_1e21_V_per_m2": 21.0, "asymmetry": 0.63, "Vzz_axis": "at 85° to its shortest bond (to Te)"}}}, "ground_state": {"method": "r²SCAN+rVV10", "program": "dft", "energy_above_hull_meV_per_atom": 43, "magnetic_order": "none"}, "notes_on_the_results": {"notes": ["The parameters are for atoms at rest. Velocities are for the γ ray of 77.3 keV. The splitting has the sign of eQVzz, for the ground level's tabulated quadrupole moment Q of +547 mb (Stone, IAEA, INDC(NDS)-0833, 2021). A site's number counts its element's sites in the structure's order.", "At Au1 the isomer shift comes out as +0.70 mm/s.", "At Au2 the isomer shift comes out as +1.46 mm/s.", "By Löwdin's projections in the DFT code, Au1's d orbitals hold 9.71 electrons, and dxy + dx²−y² − (dxz + dyz)/2 − dz² is +0.08, with z along the axis of Vzz; Au2's d orbitals hold 9.67 electrons, and dxy + dx²−y² − (dxz + dyz)/2 − dz² is −0.04, with z along the axis of Vzz. These counts move charge from anions to cations, so they compare only between sites with like neighbours, and to about 0.03 electron. A positive imbalance makes Vzz more positive, but uneven p orbitals, which aren't counted, often outweigh it.", "The isomer shift is against a source in Pt, from the density at the nucleus by a straight line that is fitted to the measured shifts of 12 sites. It misses those by nearly a fifth of their range, so the shift isn't given as a value."]}, "run_times": {"this_property": ["r²SCAN+rVV10 single point with electric field gradients (8 atoms, 200 k-points): 58 s on 4 vCPUs (Intel Xeon).", "r²SCAN+rVV10 single point (8 atoms, 200 k-points): 37 s on 4 vCPUs (AMD EPYC).", "Together these used 6.3 vCPU-minutes."]}}